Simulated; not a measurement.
{"formula": "CuMg(SeO3)2", "space_group": "C2/m", "property": "lattice thermal conductivity", "of": {"temperature_K": 300}, "method": {"name": "the phonons' Boltzmann equation with three-phonon, four-phonon and isotope scattering but none by spins, and wave-like tunnelling between branches, on forces from r²SCAN", "program": "The DFT code, phono3py 4.13 and FourPhonon 1.3, with our own scripts for the force constants", "known_error": "In our test of r²SCAN near 300 K on 44 crystals that are bonded in three dimensions, it lay typically 13% above single crystals' measured values and 50% above polycrystals', and one in ten was off by a factor of 2. None of those was a metal or a magnet, or held hydrogen."}, "notes": ["The crystal is taken as perfectly ordered, and any mixing of its elements on one kind of site, as in a solid solution, would usually lower the conductivity, and greatly if their masses differ widely.", "The conductivity is a mean over directions, for the perfect lattice as it is at 0 K, whether or not that survives to this temperature.", "The force constants were fitted to the forces in 70 randomly displaced supercells, with Born charges found by perturbation theory with PBEsol+U, on the crystal as relaxed in that, with a U of 7 eV on Cu.", "The strongest bonds set the cubic forces' share, which says little of a loosely held atom.", "The carriers' medians are weighted by the heat that each mode carries, and that of the free path needn't be the product of the other two. These medians follow whichever modes still carry the heat, so more scattering can raise them.", "The carriers' speed along a direction is only its part that way, and the figures that name no direction are of the mean.", "Branches are counted from the lowest at each wavevector.", "The phonons' mesh has 1,134 wavevectors, and a listed mode's share of the heat is that of all its equivalent wavevectors together. The modes nearest Γ also stand for the longer waves that the mesh misses, so their shares, and those of the lowest frequencies, depend on the mesh.", "Tunnelling between branches is in the conductivity, and is left out of the shares of the heat and of the medians.", "An element's sites are numbered in the order in which the structure lists them.", "The heat capacity and the diffusivity too are the vibrations' alone.", "Wavevectors q are in the reciprocal axes of the conventional cell.", "The remaining notes are on the crystal's structure and ground state.", "r²SCAN binds monovalent Cu in oxides too weakly against divalent Cu and the metal, by about 0.1 eV for each Cu atom in our test against measurement. So it makes Cu₂O unstable against CuO and Cu, though the real one is stable.", "r²SCAN can choose the wrong magnetic order, or give one to a crystal that really has none."], "caution": "The crystal's structure or ground state is in some doubt; see the notes after the results.", "values": {"conductivity_W_per_m_K": 8.8, "conductivity_by_axis_W_per_m_K": {"a": 5.5, "b": 12, "c": 8.1}, "principal_conductivities_W_per_m_K": [4.4, 9.4, 12], "isotopically_pure_conductivity_W_per_m_K": 8.9, "conductivity_in_100_nm_grains_W_per_m_K": 5.7, "conductivity_by_axis_within_one_100_nm_grain_W_per_m_K": {"a": 3.6, "b": 8.2, "c": 5.2}, "frequency_below_which_heat_is_carried_in_100_nm_grains_cm-1": {"50%": 79, "90%": 244}, "percent_of_heat_by_the_lowest_three_branches_in_100_nm_grains": 67, "lattice_thermal_diffusivity_mm2_per_s": 3.8, "isochoric_heat_capacity_MJ_per_m3_K": 2.31, "heat_carriers": {"median_free_path_nm": 38, "median_speed_km_per_s": 2.6, "median_lifetime_ps": 13, "percent_of_heat_capacity_that_carries_half_the_heat": 1.4}, "heat_carriers_along_the_best_direction": {"median_speed_km_per_s": 2.6, "median_lifetime_ps": 11, "percent_of_heat_capacity_that_carries_half_the_heat": 0.78}, "heat_carriers_along_the_worst_direction": {"median_speed_km_per_s": 1.4, "median_lifetime_ps": 15, "percent_of_heat_capacity_that_carries_half_the_heat": 0.82}, "frequency_below_which_heat_is_carried_cm-1": {"50%": 61, "90%": 194}, "percent_of_heat_by_frequency_cm-1": {"0 to 50": 33, "50 to 100": 42, "100 to 150": 10, "150 to 200": 5, "200 to 250": 3, "250 to 300": 2, "over 300": 4}, "percent_of_heat_by_branch": {"1": 23, "2": 27, "3": 28, "4": 3, "5": 2, "6": 1, "7 to 30": 15}, "modes_that_carry_the_most_heat": [{"branch": 3, "at": "q = (1/7, 1/9, 0)", "equivalent_wavevectors": 4, "frequency_cm-1": 55, "speed_km_per_s": 6.7, "lifetime_ps": 32, "percent_of_heat": 3.0}, {"branch": 3, "at": "q = (0, 1/9, 0)", "equivalent_wavevectors": 2, "frequency_cm-1": 51, "speed_km_per_s": 7.0, "lifetime_ps": 42, "percent_of_heat": 2.8}, {"branch": 1, "at": "q = (1/7, 0, 0)", "equivalent_wavevectors": 2, "frequency_cm-1": 13, "speed_km_per_s": 2.8, "lifetime_ps": 270, "percent_of_heat": 2.2}, {"branch": 3, "at": "q = (0, 1/9, 1/9)", "equivalent_wavevectors": 4, "frequency_cm-1": 57, "speed_km_per_s": 6.3, "lifetime_ps": 21, "percent_of_heat": 1.8}, {"branch": 3, "at": "q = (1/7, 1/9, −1/9)", "equivalent_wavevectors": 4, "frequency_cm-1": 56, "speed_km_per_s": 6.3, "lifetime_ps": 22, "percent_of_heat": 1.6}, {"branch": 3, "at": "q = (1/7, 0, 0)", "equivalent_wavevectors": 2, "frequency_cm-1": 21, "speed_km_per_s": 4.2, "lifetime_ps": 89, "percent_of_heat": 1.6}, {"branch": 2, "at": "q = (0, 0, 1/9)", "equivalent_wavevectors": 2, "frequency_cm-1": 18, "speed_km_per_s": 3.3, "lifetime_ps": 130, "percent_of_heat": 1.5}, {"branch": 3, "at": "q = (0, 0, 1/9)", "equivalent_wavevectors": 2, "frequency_cm-1": 32, "speed_km_per_s": 5.2, "lifetime_ps": 48, "percent_of_heat": 1.5}], "heat_capacity_weighted_anharmonic_linewidth_percent_of_frequency": 2.0, "cubic_forces_at_classical_thermal_displacements_percent_of_harmonic": 16, "four_phonon_percent_of_heat_carrying_phonons_scattering": 7, "tunnelling_percent_of_conductivity": 3}, "structure": {"cell": {"a": 8.3, "b": 5.286, "c": 6.196, "beta": 93.5}, "sites": [["Cu", "2a", 0, 0, 0], ["Mg", "2c", 0, 0, 0.5], ["Se", "4i", 0.3442, 0, 0.7939], ["O", "4i", 0.2435, 0, 0.5587], ["O", "8j", 0.0221, 0.2484, 0.2308]], "relaxed_in": "r²SCAN", "starting_structure": "a calculated one from the Open Quantum Materials Database"}, "ground_state": {"method": "r²SCAN", "program": "dft", "energy_above_hull_meV_per_atom": 38, "magnetic_order": "antiferromagnetic"}, "notes_on_the_results": {"notes": ["The direction of the lowest principal value lies 27° from a.", "The forces are those of the antiferromagnetic state that was calculated, at 0 K. Its spins then have less symmetry than the crystal, so the fit averages the force constants over their domains, and misses the harmonic forces by 0.6%. Heat that the spins carry is left out, and so is their scattering of phonons. That scattering would lower the lattice's part, above all where the spins are disordered. In our test at 300 K, MnF₂, MnO and MnTe, and NiO and Fe₂O₃ with a U, came out at 0.7 to 1.4 times their measured conductivities, but Cr₂O₃ at 3.4 times.", "The conductivity would be 7% higher without four-phonon scattering, and 1% lower in the relaxation-time approximation.", "Our own correction for the longest sound waves, which phono3py's mesh samples poorly, gives 11% of the conductivity.", "The grains' walls are taken to scatter every phonon. The conductivity in grains includes 0.28 W/(m K) of tunnelling, which was calculated again with the walls' scattering added to the modes' widths. The values by axis within one grain include tunnelling.", "Tunnelling isn't calculated again for the mean values without four-phonon scattering and with one isotope of each element, but is held at 0.28 W/(m K).", "By the fitted force constants, the lowest optical mode at Γ is 111 cm⁻¹, with 65% of its kinetic energy on Se and 35% on O (21% on O1 and 14% on O2); and the lowest mode of the waves that double the cell, at q = (0, 0, 1/2), is 53 cm⁻¹, moving the atoms mostly along a, with 52% of its kinetic energy on Se, 37% on O (21% on O2 and 16% on O1) and 11% on Mg. A mode can be low because its atoms are heavy, so these shares needn't show which atom is held most loosely.", "A separate calculation of its harmonic spectrum, by frozen waves, found no imaginary mode at its own wavevectors.", "The remaining notes are on the crystal's structure and ground state.", "Without a U, the gap in r²SCAN of a compound with moments on an open d shell can be several times too narrow."]}, "run_times": {"this_property": ["Drawing of randomly displaced supercells: 2 s on 4 vCPUs (AMD EPYC).", "r²SCAN single point, 74 runs (spin-polarised): from 13 s (60 atoms, 2×2×2 k-mesh) to 1.7 min (100 atoms, 18 k-points) on 16 vCPUs, summing to 44 min.", "PBEsol+U single point, 4 runs (20 atoms, spin-polarised): from 11 s (24 k-points, light settings) to 15 s (45 k-points) on 4 vCPUs (AMD EPYC), summing to 51 s.", "PBEsol+U single point (20 atoms, 160 k-points, spin-polarised): 19 s on 16 vCPUs (AMD EPYC).", "PBEsol+U search for the lowest filling of the orbitals, 2 runs (20 atoms, 12 k-points, spin-polarised, light settings): 7 to 16 s each on 4 vCPUs (AMD EPYC).", "PBEsol+U relaxation (20 atoms, 45 k-points, spin-polarised, 7 steps): 23 s on 16 vCPUs (AMD EPYC).", "PBEsol+U single point with band energies, 3 runs (20 atoms, 160 k-points, spin-polarised): from 20 s (bands at 15 k-points) to 32 s (bands at 170 k-points) on 16 vCPUs (AMD EPYC), summing to 75 s.", "PBEsol+U DFPT permittivity and Born charges with their ground state (20 atoms, 72 k-points, further k-points of its own for the field's response, spin-polarised): 52 s on 16 vCPUs (AMD EPYC).", "phono3py and FourPhonon, phonon Boltzmann transport with three-phonon scattering and randomly sampled four-phonon processes, after a fit of force constants to given forces (10 atoms, 1,134 three-phonon q-points): 6.5 min on 16 vCPUs (AMD EPYC).", "Together these used 14 vCPU-hours."]}}